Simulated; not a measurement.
{"formula": "Y2NiRh", "space_group": "Amm2", "property": "optical response and colour of a metal", "method": {"name": "r²SCAN", "program": "dft", "known_error": "In our tests on 21 metals, its reflectance near 633 nm missed the measured one by 4 percentage points in the median, but by 19 to 28 in copper, TiN and AuAl₂, and in an earlier test by 38 in VN."}, "notes": ["The spectrum is that of independent particles, without local fields or spin–orbit coupling. The free electrons' damping isn't calculated, but taken as 0.1 eV. The transitions between bands are smeared by 0.1 eV, and their lifetimes, which would smooth peaks and dips, are left out.", "A reflectance is a flat surface's at normal incidence, and the colour is that of its mirror reflection in daylight. They and ε are means over polarisations. The film is free-standing and has that mean ε, and the sunlight is AM1.5G. The sphere is far smaller than the wavelength, and a value for a range is a mean over photon energy.", "The lowest plasmon is taken as the first energy at which ε₁ rises through zero with an ε₂ under 2, or under 5 if that zero is sharp. The strongest peak of energy loss can lie far higher. Over 8 eV ε₁ often grazes zero, so the plasmon can be many eV wide, and another zero could have counted. Its energy hasn't been tested against measurement."], "values": {"unscreened_plasma_energy_of_free_electrons_eV": 3.96, "least_unscreened_plasma_energy_over_polarisations_eV": 3.3, "polarisation_of_plasmon_and_onset": "along a", "lowest_plasmon_eV": 9.59, "interband_onset_eV": null, "reflectance_percent": {"450 nm": 55, "550 nm": 58, "633 nm": 61, "650 nm": 61}, "permittivity_at_633_nm": {"ε1": -4.2, "ε2": 26}, "interband_ε2": {"0.5 eV": 36, "0.75 eV": 16, "1 eV": 26, "1.25 eV": 31, "1.5 eV": 29, "2 eV": 25, "3 eV": 13, "5 eV": 5.5}, "plasmonic_quality_−ε1/ε2_at_633_nm": 0.16, "colour_CIELAB": {"L*": 81, "a*": 0, "b*": 3, "C*": 3}, "sunlight_absorbed_by_an_opaque_piece_percent": 42, "daylight_through_a_10_nm_film_percent": 21, "width_of_hyperbolic_range_eV": 0.0, "absorption_of_a_small_sphere_in_water_um2_per_um3": {"400 to 700 nm": 15, "700 to 1350 nm": 4.3}, "mean_interband_ε2_from_800_to_2500_nm": 26}, "structure": {"cell": {"a": 4.039, "b": 3.861, "c": 10.594}, "sites": [["Y", "2a", 0, 0, 0], ["Y", "2b", 0.5, 0, 0.2835], ["Ni", "2a", 0, 0, 0.7183], ["Rh", "2b", 0.5, 0, 0.5673]], "relaxed_in": "r²SCAN", "starting_structure": "a calculated one from the Alexandria database"}, "ground_state": {"method": "r²SCAN", "program": "dft", "energy_above_hull_meV_per_atom": 14, "magnetic_order": "none"}, "notes_on_the_results": {"notes": ["The free electrons' plasma energy is 3.96 eV (4.3 along a, 4.2 along b and 3.3 along c). The plasmon is given for light polarised along a, where the crystal conducts best. That polarisation's ε₁ first rises through zero at 0.73 eV, but with an ε₂ of 26 that is too damped to count as a plasmon. The lowest zero that is sharp, or has little loss, is the plasmon at 9.59 eV.", "Up to 8 eV, the mean ε₂ of the transitions between bands has a local peak of 32 at 1.2 eV. For light polarised along a, the ε₂ of the transitions between bands is already over 1 at 0.3 eV, the lowest energy that is looked at, so no onset is given. A clear window, in which it stays under 1 just above the plasmon, is looked for only where the plasmon lies under 5 eV.", "At 633 nm, by axis, ε is −10 + 29i along a, −2.6 + 26i along b and 0.18 + 24i along c. Depending on the polarisation, it reflects 66% along a, 59% along b and 57% along c, a contrast of 10 points by the unrounded values.", "The absorption of a small sphere of it in water has no strong, clear peak between 0.5 and 5 eV, but rises to 96 μm² per μm³ by 5 eV. The sphere's plasmon needs ε₁ near −3.5 and a small ε₂.", "From 1.74 eV to 1.97 eV, ε₁ is negative for one polarisation and positive for another, and that is the widest of several such stretches. But to count as hyperbolic it has to be larger in size than ε₂ in both, and no such range is 0.05 eV wide. Within that stretch it comes nearest at 1.81 eV, where ε is −4.5 + 36i along a, 2.4 + 29i along b and 3.5 + 26i along c."]}, "run_times": {"this_property": ["r²SCAN single point with independent-particle optics (4 atoms, 672 k-points, 45 empty bands, k·p interpolation between the k-points): 21 min on 4 vCPUs (AMD EPYC)."]}}